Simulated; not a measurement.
{"formula": "C28H16N4O2S2", "space_group": "P-1", "property": "electric field gradients and quadrupole couplings", "method": {"name": "r²SCAN+rVV10", "program": "dft", "known_error": "In our tests on 74 crystals, 83 quadrupole couplings of various elements lay typically 10% from the measured ones, and within 25% four times in five, though small ones can be far off."}, "notes": ["The gradients are for atoms at rest. Vzz is the tensor's principal value of largest size. A coupling is the size of eQVzz/h, for the isotope's tabulated quadrupole moment Q (Stone, IAEA, INDC(NDS)-0833, 2021). A site's number counts its element's sites in the structure's order.", "Our tests had no ²H, and no ¹⁴N in a molecule. Where water or a CH₃, NH₃ or NH₄ group turns, a measured coupling is an average, and can be far smaller."], "caution": "The crystal's structure or ground state is in some doubt; see the notes after the results.", "structure": {"cell": {"a": 7.054, "b": 8.5, "c": 9.169, "alpha": 89.71, "beta": 88.38, "gamma": 83.01}, "sites": [["C", "2i", 0.0033, 0.1069, 0.3832], ["C", "2i", 0.084, 0.8428, 0.4796], ["C", "2i", 0.0839, 0.9551, 0.3634], ["C", "2i", 0.1162, 0.304, 0.0143], ["C", "2i", 0.1688, 0.5776, 0.577], ["C", "2i", 0.1707, 0.6869, 0.4611], ["C", "2i", 0.2586, 0.632, 0.3276], ["C", "2i", 0.2586, 0.055, 0.9253], ["C", "2i", 0.305, 0.1236, 0.793], ["C", "2i", 0.3082, 0.8918, 0.9505], ["C", "2i", 0.4017, 0.0266, 0.6856], ["C", "2i", 0.4066, 0.7955, 0.8458], ["C", "2i", 0.4546, 0.8634, 0.7129], ["C", "2i", 0.4551, 0.0641, 0.5393], ["H", "2i", 0.0027, 0.1901, 0.2936], ["H", "2i", 0.017, 0.3263, 0.9248], ["H", "2i", 0.0476, 0.3508, 0.1154], ["H", "2i", 0.1501, 0.9195, 0.2589], ["H", "2i", 0.2437, 0.3619, 0.9906], ["H", "2i", 0.2668, 0.2485, 0.7712], ["H", "2i", 0.2706, 0.8416, 0.0544], ["H", "2i", 0.445, 0.6702, 0.8666], ["O", "2i", 0.1653, 0.1376, 0.0367], ["N", "2i", 0.1622, 0.4919, 0.6752], ["N", "2i", 0.3305, 0.5883, 0.2174], ["S", "2i", 0.4273, 0.2349, 0.4362]], "relaxed_in": "r²SCAN+rVV10", "starting_structure": "a measured one from the Crystallography Open Database"}, "values": {"sites": {"C1": {"Vzz_1e21_V_per_m2": 2.95, "asymmetry": 0.44}, "C2": {"Vzz_1e21_V_per_m2": 3.31, "asymmetry": 0.28}, "C3": {"Vzz_1e21_V_per_m2": 2.87, "asymmetry": 0.43}, "C4": {"Vzz_1e21_V_per_m2": 4.65, "asymmetry": 0.06}, "C5": {"Vzz_1e21_V_per_m2": -3.35, "asymmetry": 0.08}, "C6": {"Vzz_1e21_V_per_m2": 1.41, "asymmetry": 0.09}, "C7": {"Vzz_1e21_V_per_m2": -3.26, "asymmetry": 0.08}, "C8": {"Vzz_1e21_V_per_m2": -3.48, "asymmetry": 0.02}, "C9": {"Vzz_1e21_V_per_m2": 1.8, "asymmetry": 0.41}, "C10": {"Vzz_1e21_V_per_m2": 2.06, "asymmetry": 0.27}, "C11": {"Vzz_1e21_V_per_m2": 1.96, "asymmetry": 0.59}, "C12": {"Vzz_1e21_V_per_m2": 2.88, "asymmetry": 0.27}, "C13": {"Vzz_1e21_V_per_m2": -2.25, "asymmetry": 0.51}, "C14": {"Vzz_1e21_V_per_m2": -1.83, "asymmetry": 0.42}, "H1": {"Vzz_1e21_V_per_m2": 2.89, "asymmetry": 0.07, "isotope": "2H", "quadrupole_coupling_size_MHz": 0.2, "highest_NQR_line_MHz": 0.153}, "H2": {"Vzz_1e21_V_per_m2": 2.67, "asymmetry": 0.09, "isotope": "2H", "quadrupole_coupling_size_MHz": 0.184, "highest_NQR_line_MHz": 0.143}, "H3": {"Vzz_1e21_V_per_m2": 2.76, "asymmetry": 0.11, "isotope": "2H", "quadrupole_coupling_size_MHz": 0.191, "highest_NQR_line_MHz": 0.148}, "H4": {"Vzz_1e21_V_per_m2": 2.9, "asymmetry": 0.07, "isotope": "2H", "quadrupole_coupling_size_MHz": 0.2, "highest_NQR_line_MHz": 0.153}, "H5": {"Vzz_1e21_V_per_m2": 2.68, "asymmetry": 0.09, "isotope": "2H", "quadrupole_coupling_size_MHz": 0.185, "highest_NQR_line_MHz": 0.143}, "H6": {"Vzz_1e21_V_per_m2": 2.77, "asymmetry": 0.11, "isotope": "2H", "quadrupole_coupling_size_MHz": 0.192, "highest_NQR_line_MHz": 0.149}, "H7": {"Vzz_1e21_V_per_m2": 2.94, "asymmetry": 0.07, "isotope": "2H", "quadrupole_coupling_size_MHz": 0.203, "highest_NQR_line_MHz": 0.156}, "H8": {"Vzz_1e21_V_per_m2": 2.8, "asymmetry": 0.06, "isotope": "2H", "quadrupole_coupling_size_MHz": 0.194, "highest_NQR_line_MHz": 0.148}, "O": {"Vzz_1e21_V_per_m2": 17.0, "asymmetry": 0.67, "isotope": "17O", "quadrupole_coupling_size_MHz": 10.5, "highest_NQR_line_MHz": 2.94}, "N1": {"Vzz_1e21_V_per_m2": -7.93, "asymmetry": 0.24, "Vzz_axis": "towards a neighbouring C", "isotope": "14N", "quadrupole_coupling_size_MHz": 3.92, "highest_NQR_line_MHz": 3.17}, "N2": {"Vzz_1e21_V_per_m2": -8.07, "asymmetry": 0.29, "Vzz_axis": "towards a neighbouring C", "isotope": "14N", "quadrupole_coupling_size_MHz": 3.99, "highest_NQR_line_MHz": 3.28}, "S": {"Vzz_1e21_V_per_m2": 17.2, "asymmetry": 0.75, "isotope": "33S", "quadrupole_coupling_size_MHz": 28.9, "highest_NQR_line_MHz": 15.8}}}, "ground_state": {"method": "r²SCAN+rVV10", "program": "dft", "energy_above_hull_meV_per_atom": 319, "magnetic_order": "none"}, "notes_on_the_results": {"notes": ["By Löwdin's projections, N1's p orbital along the axis of Vzz holds 1.49 electrons, and the two across it 1.11 each on average; N2's p orbital along the axis of Vzz holds 1.49 electrons, and the two across it 1.10 each on average. These counts move charge from anions to cations, so they compare only between sites with like neighbours, and to about 0.03 electron. In our tests such counts followed large changes of a gradient, but not always those of about 10%.", "The remaining notes are on the crystal's structure and ground state.", "Its volume ends 7% smaller than in the measured structure from which it began. The calculation leaves out thermal and zero-point expansion.", "In r²SCAN+rVV10, a gap as narrow as this crystal's is often half the real one, or less."]}, "run_times": {"this_property": ["r²SCAN+rVV10 single point with electric field gradients (52 atoms, 80 k-points): 20 s on 16 vCPUs (AMD EPYC).", "r²SCAN+rVV10 single point (52 atoms, 80 k-points): 46 s on 16 vCPUs (Intel Xeon).", "Together these used 18 vCPU-minutes."]}}